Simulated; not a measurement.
{"material": "amorphous SiO₂/largely crystalline HfO₂ with an oxide layer of 50% Tb and 50% Tm", "family": "dipole layers between amorphous silica and largely crystalline hafnia", "design": {"dopant": "Tb", "codopant": "Tm", "share": 50}, "added_cations_1e14_per_cm2": {"Tb": 3.63, "Tm": 3.63}, "method": "Learned potentials made this structure. NEP89 quenched the two films, and PET-MAD relaxed them, and then, with every mass set to 25 u, melted the middle of the stack at 5000 K, held it at 3200 K for 4.5 ps, cooled it to 1400 K in 9 ps and then to 100 K, and relaxed it. r²SCAN in our DFT code at 500 eV (PAW, Γ point, dipole correction) then relaxed it for up to 12 steps, towards 0.12 eV/Å. Atoms tagged 0 stayed where the potentials put them, and those tagged 2 moved as one body. The undoped stacks' and crystalline oxides' values were calculated beforehand in our DFT code, with the same PAW files. A threshold shift is the vacuum step of a blank, which is the same stack with a layer of HfO₂, less this stack's. The learned potential is poor for open 4f shells, so it melted Y in place of Tb, and only the DFT relaxation tells the two apart. There Tb is trivalent, with its 4f electrons held in the core, so their levels are left out of the gap. The learned potential is poor for open 4f shells, so it melted Lu in place of Tm, and only the DFT relaxation tells the two apart. There Tm is trivalent, with its 4f electrons held in the core, so their levels are left out of the gap.", "check_against_measurements": "This method missed its check: for six elements, differences between mean shifts were 0.32 V off, where 0.25 was allowed and predicting no change gives 0.44. That supports a large change's direction, and not its size. The other quantities are unchecked. No measured shift was compared for Tb. No measured shift was compared for Tm.", "limits": "There is no silicon channel, gate metal or fixed charge, and the layer was put at the interface by hand. The potentials have no explicit long-range electrostatics. PET-MAD's energies favour large dipoles more than r²SCAN's do, so it probably exaggerates differences between layers. The slab's free faces can set its gap. The melt's height is fixed by an assumed volume for each oxide, which the added thickness mostly repeats.", "note": "This is one small glass. Its step scatters from glass to glass by 0.6 to 1.2 V, depending on the layer, so only the mean of many is a prediction. A state's shares are as our DFT code divides it among the atoms, and another division would give other shares.", "caution": "Some of these results are doubtful; see the notes after them.", "zero_of_the_shifts": "The blank only adds HfO₂ to HfO₂, which should shift nothing, yet its vacuum step lies 0.26 ± 0.05 V from that of the stack with no layer, for an unknown cause. So the zero of these shifts is unsure by about that much, and those from the blank were mostly more negative than the measured ones.", "threshold_shift_of_all_cells_V": {"mean": -0.295, "standard_error": 0.077, "cells": 128, "mean_from_the_stack_with_no_layer": -0.03}, "r2SCAN": {"vacuum_step_hafnia_less_silica_eV": -0.675, "slab_gap_eV": 4.43, "highest_filled_state_shares": {"O": 0.95, "Si": 0.0, "Hf": 0.04, "Tb": 0.01, "Tm": 0.0}, "lowest_empty_state_shares": {"O": 0.55, "Si": 0.03, "Hf": 0.31, "Tb": 0.06, "Tm": 0.06}, "threshold_shift_V": -1.027, "largest_force_left_eV_per_angstrom": 0.247, "dopants": {"Tb": {"effective_coordination_number": 5.48, "oxygen_bond_angstrom": 2.304, "share_of_its_oxygens_on_Si": 0.21, "share_of_its_oxygens_on_Hf": 0.74}, "Tm": {"effective_coordination_number": 5.27, "oxygen_bond_angstrom": 2.229, "share_of_its_oxygens_on_Si": 0.48, "share_of_its_oxygens_on_Hf": 0.48}}, "Si_O_Si_bridges": 43, "oxygens_on_one_Si": 10, "O_O_bonds": 0}, "structure_from_the_learned_potentials": {"cell_angstrom": [10.5, 10.5, 29.0], "elements": "O O O O O Si Si Si Si O Si Si O O O O O O O O Si Si O O Si Si O O O O Si O O Si Si O O Si O O Si Si Si Si O Si O O O O O O Si Si O O O Si O O O O O Si O O O O O Si O O Hf O Hf Hf Hf Hf O O O O O O O O O O O Hf O O O O O O O O O O O O O O Hf Hf Hf O O O O O Hf Hf Hf O O O O O Hf Hf Hf Hf Hf Hf O Hf O Hf Hf O O O O O Hf Hf O O Hf O O O O O Tb O O Tm Tb Tb O O Tm O Tm O O O Tm O Tb O", "tags": "01101001111001001110010101100011110000111111101110000111000000000011100122111121112121122122212112121221121221212121121212212222112211112122211211111111111111111111", "positions_angstrom": [[1.5, 6.109, 8.518], [9.435, 9.247, 11.604], [9.374, 0.549, 9.631], [9.453, 1.032, 5.191], [9.866, 4.081, 12.735], [4.208, 8.184, 6.196], [9.647, 2.476, 5.986], [9.085, 7.626, 11.431], [1.884, 9.276, 10.677], [3.425, 9.327, 10.151], [7.391, 3.916, 9.478], [3.072, 6.487, 8.384], [7.533, 4.379, 7.887], [9.384, 1.55, 12.011], [8.498, 3.562, 5.572], [2.8, 2.696, 7.51], [1.117, 0.205, 10.873], [0.762, 2.972, 11.078], [7.481, 7.394, 11.308], [9.347, 2.106, 7.549], [7.524, 4.675, 6.301], [9.688, 3.072, 11.49], [7.769, 8.031, 7.63], [2.617, 1.849, 9.826], [6.704, 9.218, 7.659], [0.327, 7.2, 8.868], [7.31, 5.239, 12.777], [3.265, 4.152, 5.426], [8.193, 6.123, 5.916], [9.105, 8.671, 5.39], [1.751, 1.679, 11.128], [2.039, 8.74, 12.189], [7.369, 0.274, 11.175], [6.329, 1.549, 11.154], [9.963, 10.041, 5.702], [0.976, 9.902, 5.183], [5.645, 8.907, 6.474], [2.952, 1.328, 8.374], [5.02, 0.541, 11.062], [2.459, 1.686, 12.555], [6.642, 6.008, 11.567], [3.592, 5.668, 11.403], [8.957, 0.235, 11.144], [2.255, 1.375, 14.173], [9.755, 6.926, 10.085], [2.338, 2.895, 5.953], [9.668, 7.063, 12.83], [3.53, 6.444, 9.958], [6.613, 5.142, 10.193], [3.351, 7.867, 7.549], [0.69, 3.065, 5.821], [9.98, 10.101, 7.324], [4.397, 5.188, 6.064], [4.75, 10.141, 9.731], [5.883, 9.172, 9.096], [1.689, 2.875, 14.667], [5.934, 4.643, 5.861], [2.359, 10.478, 5.798], [3.961, 5.355, 7.632], [3.424, 9.337, 5.376], [2.252, 0.192, 7.43], [2.692, 1.472, 5.203], [4.458, 0.77, 8.638], [8.807, 7.499, 6.523], [10.143, 7.243, 7.386], [4.354, 6.725, 5.449], [1.095, 8.496, 9.497], [8.827, 3.659, 10.251], [6.591, 2.518, 9.838], [9.003, 0.622, 8.106], [7.481, 0.161, 7.676], [3.215, 4.148, 11.564], [3.99, 5.012, 23.388], [5.14, 3.261, 23.813], [8.232, 8.587, 19.576], [3.726, 8.141, 16.631], [8.868, 5.393, 14.055], [7.755, 2.162, 16.416], [10.39, 3.271, 23.817], [1.634, 6.775, 20.137], [1.441, 1.374, 17.78], [6.663, 1.326, 18.068], [2.698, 3.269, 23.764], [5.911, 4.994, 18.441], [5.461, 5.012, 21.999], [4.935, 9.658, 16.574], [5.883, 3.339, 16.554], [5.46, 8.514, 21.997], [10.387, 10.27, 23.812], [5.532, 10.051, 18.502], [7.945, 10.268, 23.763], [7.987, 8.518, 21.805], [5.461, 1.516, 21.994], [0.223, 5.574, 14.856], [2.695, 10.266, 23.76], [6.791, 10.229, 20.159], [7.157, 8.888, 17.893], [2.739, 1.521, 21.805], [8.123, 5.85, 17.682], [2.738, 8.52, 21.8], [8.184, 3.985, 15.478], [5.137, 10.265, 23.81], [5.135, 6.763, 23.812], [2.758, 8.094, 14.894], [6.612, 5.334, 16.52], [1.326, 10.271, 22.287], [2.425, 1.697, 19.47], [7.988, 5.017, 21.808], [10.386, 6.767, 23.813], [3.338, 3.451, 18.802], [7.944, 6.771, 23.763], [9.878, 8.13, 18.623], [6.579, 3.265, 22.287], [8.027, 1.538, 19.632], [1.329, 3.271, 22.289], [9.239, 0.062, 19.202], [9.723, 5.333, 19.615], [7.99, 1.52, 21.806], [0.94, 4.938, 17.542], [7.947, 3.268, 23.764], [1.076, 4.948, 19.488], [3.988, 8.514, 23.386], [9.238, 8.518, 23.391], [7.767, 5.033, 19.54], [6.575, 6.764, 22.288], [9.241, 5.017, 23.392], [2.694, 6.77, 23.756], [3.993, 1.514, 23.388], [7.174, 6.874, 20.14], [5.244, 3.08, 18.49], [6.576, 10.266, 22.287], [0.21, 8.52, 22.001], [1.12, 3.095, 20.205], [6.626, 3.199, 20.147], [1.635, 10.284, 20.081], [5.235, 6.851, 16.217], [9.242, 1.52, 23.392], [2.391, 8.519, 19.605], [0.211, 1.523, 22.001], [2.739, 5.014, 21.803], [1.324, 6.768, 22.284], [8.551, 3.024, 18.383], [4.315, 1.071, 19.077], [0.21, 5.019, 21.999], [1.187, 0.204, 14.435], [7.089, 0.601, 15.352], [0.68, 8.635, 14.062], [7.851, 6.68, 15.289], [9.954, 8.668, 15.875], [0.031, 10.089, 17.471], [6.926, 8.736, 15.618], [10.001, 6.678, 16.933], [4.233, 8.492, 18.869], [5.062, 6.359, 11.949], [1.559, 4.415, 13.107], [5.588, 9.089, 13.849], [3.894, 8.038, 13.118], [2.65, 6.27, 12.633], [3.708, 1.114, 14.753], [1.927, 8.523, 17.629], [5.54, 0.744, 13.947], [9.582, 1.38, 16.442], [0.563, 2.972, 16.555], [6.255, 2.209, 12.583]]}, "structure_after_r2SCAN": {"cell_angstrom": [10.5, 10.5, 29.0], "elements": "O O O O O Si Si Si Si O Si Si O O O O O O O O Si Si O O Si Si O O O O Si O O Si Si O O Si O O Si Si Si Si O Si O O O O O O Si Si O O O Si O O O O O Si O O O O O Si O O Hf O Hf Hf Hf Hf O O O O O O O O O O O Hf O O O O O O O O O O O O O O Hf Hf Hf O O O O O Hf Hf Hf O O O O O Hf Hf Hf Hf Hf Hf O Hf O Hf Hf O O O O O Hf Hf O O Hf O O O O O Tb O O Tm Tb Tb O O Tm O Tm O O O Tm O Tb O", "tags": "01101001111001001110010101100011110000111111101110000111000000000011100122111121112121122122212112121221121221212121121212212222112211112122211211111111111111111111", "positions_angstrom": [[1.5, 6.109, 8.518], [9.328, 9.392, 11.556], [9.237, 0.623, 9.646], [9.453, 1.032, 5.191], [10.207, 4.22, 12.501], [4.208, 8.184, 6.196], [9.647, 2.476, 5.986], [9.046, 7.784, 11.324], [1.866, 9.332, 10.574], [3.48, 9.29, 10.214], [7.309, 3.979, 9.463], [3.072, 6.487, 8.384], [7.533, 4.379, 7.887], [9.451, 1.729, 11.975], [8.498, 3.562, 5.572], [2.8, 2.696, 7.51], [1.101, 0.251, 10.636], [0.616, 2.928, 10.452], [7.449, 7.484, 11.253], [9.347, 2.106, 7.549], [7.524, 4.675, 6.301], [9.774, 3.207, 11.308], [7.769, 8.031, 7.63], [2.773, 1.844, 9.877], [6.704, 9.218, 7.659], [0.343, 7.225, 8.837], [7.559, 5.178, 12.5], [3.265, 4.152, 5.426], [8.193, 6.123, 5.916], [9.105, 8.671, 5.39], [1.612, 1.76, 10.958], [1.92, 8.831, 12.083], [7.324, 0.514, 11.362], [6.198, 1.704, 11.209], [9.963, 10.041, 5.702], [0.976, 9.902, 5.183], [5.645, 8.907, 6.474], [2.952, 1.328, 8.374], [5.002, 0.548, 11.08], [1.874, 1.912, 12.541], [6.706, 6.036, 11.475], [3.652, 5.66, 11.382], [8.892, 0.412, 11.191], [2.007, 1.399, 14.163], [9.716, 7.066, 10.003], [2.338, 2.895, 5.953], [9.73, 7.195, 12.65], [3.579, 6.438, 9.939], [6.533, 5.264, 10.059], [3.351, 7.867, 7.549], [0.69, 3.065, 5.821], [9.98, 10.101, 7.324], [4.397, 5.188, 6.064], [4.768, 10.161, 9.739], [5.901, 9.188, 9.109], [1.594, 2.891, 14.776], [5.934, 4.643, 5.861], [2.359, 10.478, 5.798], [3.961, 5.355, 7.632], [3.424, 9.337, 5.376], [2.252, 0.192, 7.43], [2.692, 1.472, 5.203], [4.458, 0.77, 8.638], [8.807, 7.499, 6.523], [10.143, 7.243, 7.386], [4.354, 6.725, 5.449], [1.158, 8.519, 9.378], [8.72, 3.792, 10.243], [6.477, 2.614, 9.861], [9.003, 0.622, 8.106], [7.481, 0.161, 7.676], [3.254, 4.149, 11.595], [4.506, 5.277, 22.973], [5.656, 3.526, 23.398], [8.711, 8.897, 19.216], [4.156, 8.546, 16.144], [9.082, 5.526, 13.819], [7.969, 2.279, 15.875], [10.906, 3.536, 23.402], [2.217, 7.03, 19.727], [1.784, 1.61, 17.481], [7.146, 1.666, 17.689], [3.214, 3.534, 23.348], [6.47, 5.248, 18.2], [5.977, 5.278, 21.584], [5.395, 10.122, 16.164], [6.19, 3.616, 16.247], [5.976, 8.779, 21.581], [10.903, 10.535, 23.396], [5.978, 10.375, 18.106], [8.461, 10.533, 23.347], [8.503, 8.783, 21.39], [5.977, 1.781, 21.579], [0.467, 5.961, 14.615], [3.211, 10.531, 23.344], [7.249, 10.517, 19.758], [7.581, 9.168, 17.539], [3.255, 1.786, 21.389], [8.61, 6.082, 17.209], [3.254, 8.785, 21.384], [8.613, 4.1, 15.204], [5.653, 10.53, 23.394], [5.651, 7.028, 23.396], [3.015, 8.174, 14.57], [6.894, 5.605, 16.254], [1.842, 10.536, 21.871], [2.852, 1.923, 19.112], [8.504, 5.282, 21.392], [10.902, 7.032, 23.398], [3.805, 3.854, 18.668], [8.46, 7.036, 23.347], [10.436, 8.48, 18.377], [7.095, 3.53, 21.872], [8.546, 1.798, 19.251], [1.845, 3.536, 21.873], [9.713, 0.323, 18.824], [10.489, 5.655, 18.966], [8.506, 1.785, 21.391], [1.775, 5.197, 17.153], [8.463, 3.533, 23.348], [2.029, 5.151, 19.077], [4.504, 8.779, 22.97], [9.754, 8.783, 22.975], [8.485, 5.279, 19.12], [7.091, 7.03, 21.872], [9.757, 5.282, 22.976], [3.21, 7.035, 23.34], [4.509, 1.779, 22.972], [7.803, 7.12, 19.718], [5.71, 3.389, 18.236], [7.092, 10.531, 21.872], [0.726, 8.785, 21.585], [1.551, 3.351, 19.773], [7.158, 3.439, 19.768], [2.114, 10.576, 19.719], [5.498, 7.105, 16.15], [9.758, 1.785, 22.976], [2.747, 8.813, 19.126], [0.727, 1.788, 21.585], [3.255, 5.28, 21.387], [1.84, 7.034, 21.868], [9.246, 3.368, 18.231], [4.758, 1.434, 18.636], [0.726, 5.284, 21.583], [1.108, 0.133, 14.617], [7.454, 0.745, 14.813], [0.83, 8.322, 13.956], [7.809, 6.754, 14.778], [9.879, 8.713, 15.624], [0.367, 10.309, 16.901], [7.539, 8.913, 15.325], [10.647, 6.822, 16.955], [4.585, 8.929, 18.416], [5.137, 6.324, 11.935], [1.757, 4.448, 13.23], [5.628, 9.084, 13.74], [3.998, 8.208, 12.718], [2.718, 6.371, 12.53], [3.547, 1.062, 14.402], [2.299, 8.756, 17.142], [5.509, 0.71, 13.914], [9.725, 1.56, 16.261], [0.578, 3.266, 16.738], [5.982, 2.384, 12.605]]}, "notes_on_the_results": {"known_limit": "Where our DFT code holds a lanthanide's 4f shell in the core, it uses pslibrary's PAW files with an added f projector. That projector was set by agreement with VASP, so a repeat in VASP isn't wholly independent. "}, "run_times": ["melt and quench of 2 cells with the learned potential PET-MAD, 64 runs (164 atoms): 1,967 to 5,433 s each on 4 vCPUs (AMD EPYC, Intel Xeon).", "r²SCAN relaxation in our DFT code, 128 runs (164 atoms): 155 to 978 s each on 16 vCPUs (AMD EPYC, Intel Xeon).", "HSE06 single point in our DFT code, 4 runs (164 atoms): 608 to 1,750 s each on 16 vCPUs (AMD EPYC, Intel Xeon)."]}